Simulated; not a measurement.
{"layers_of": "CO", "formula": "CO", "series": "Only the coverage changes.", "face": "Ir(111)", "about": "Part of a network of reactions for the thermal atomic layer deposition of Ir on itself. The slab was cut from the crystal at rev-vdW-DF2's lattice (a = 3.859 Å), and is 11.1 Å thick, with its lowest 67% of atoms held. In rev-vdW-DF2's tests of this slab with Cl, CO and an adatom, a finer k-mesh than the energies' moved an energy of adsorption by up to 0.02 eV (1.0%), a wider cell (where the site was the same) by 0.05 eV (2.3%), and more held layers by 0.06 eV (2.9%), where the percentages are of those energies' mean size.", "method": "Plane-wave PAW DFT in our DFT code. rev-vdW-DF2 made the structures and vibrations, from starts that learned potentials proposed, and r²SCAN+rVV10, optB88-vdW and RPBE are single points on those structures. optB88-vdW is close kin to rev-vdW-DF2, so their agreement shows little. RPBE has no dispersion, so it binds large fragments too weakly, to the slab and to each other. A star marks what is adsorbed. Energies are electronic, with no zero-point energy unless they say so. PET-MAD ran with D3 dispersion. The slab is Ir96, with its lowest 64 atoms held, in a cell of 1.03 nm² by 27.5 Å, with a dipole correction. Its k-mesh is 2×2 shifted for structures and 3×3 shifted for energies, which are extrapolated from a Gaussian smearing of 0.2 eV. Each energy had a search for lower electronic states. rev-vdW-DF2's also tested for a magnet, and the other methods have spin only where it found one. Each layer is the lowest that was found with every copy whole and touching the slab, and with no atom of the slab over about 1.8 Å from its site. It has to repeat with the cell, so an order that doesn't fit is missed. Copies may not come within bonding distance, of about 1.25 single bonds, except by metal, Si or B atoms, or as bare P. Nothing here tests a layer against breaking up, or against a compound of the film.", "known_errors": ["Against 9 binding energies of H, O and small molecules on Ru, Rh and Ir, derived from measurements, the mean absolute error was 0.33 eV (29% of the mean size) in rev-vdW-DF2, 0.49 (43%) in r²SCAN+rVV10, 0.33 (29%) in optB88-vdW and 0.29 (25%) in RPBE. In rev-vdW-DF2, all of them were too strong. RPBE's error is mostly that of NH₃ and two alkanes, which it binds too weakly or not at all. In rev-vdW-DF2, 7 differences between them of over 0.2 eV (0.61 on average) were 25% off, and 100% had the right sign. So rev-vdW-DF2 missed our pass mark (0.2 eV and 25%, with differences under 50% off and 85% right in sign). Trends between faces are barely tested. No measured case had a halogen, a precursor or a large ligand, or was on Mo or a compound.", "Against the 7 densest layers seen in vacuum on Ru and Rh, the mean absolute error was 0.10 of a layer (17% of the mean size) in rev-vdW-DF2, 0.14 (23%) in r²SCAN+rVV10, 0.10 (17%) in optB88-vdW and 0.08 (14%) in RPBE. Ours end where one more molecule binds by under 30 kT, partly at assumed temperatures, and Cl's and Br's were 56% and 31% too dense in rev-vdW-DF2, though slow sticking may limit the measured ones. Against 2 measured falls of binding with coverage on Ru, the mean absolute error was 0.18 eV (41% of the mean size) in rev-vdW-DF2, 0.15 (34%) in r²SCAN+rVV10, 0.18 (40%) in optB88-vdW and 0.07 (16%) in RPBE. So rev-vdW-DF2 met our pass mark (20% in the layers, and 0.2 eV and 50% in the falls). No measured case was of a large ligand, or on Mo or a compound.", "For 42 random fragments and faces, a search twice as long from another seed differed by 0.010 eV a copy on average over 216 counts (4% of their mean change with coverage), and 0.24 at worst, where no atom of the slab had moved by over 0.8 Å. Where one had, it was 0.037 eV a copy on average over 69 counts (11% of their mean change with coverage), and 0.23 at worst.", "In 54 random cases with no spin in the narrower cells, VASP's r²SCAN+rVV10 gave the changes in a copy's mean energy with coverage within 0.011 eV of this program's on average (2.4% of their mean size), and 0.05 eV at worst."], "search": "At each count the learned potential PET-MAD began 80 to 96 relaxations, of ordered and random arrangements and of changes to the lowest. Another learned potential also ranked the lowest, with short anneals. DFT relaxed up to 4 of each count, and a lower one may exist.", "reaction": "CO(g) → CO*", "how_to_read": "A further copy's energy is the mean for those added since the row before. Structures have z from the clean slab's highest atom. Only the last listed copy vibrates, with everything else still, and it needn't be a typical one.", "clean_face_in_rev-vdW-DF2": {"sides_Å": [[10.91, 0.0], [-5.46, 9.45]], "repeats_of_its_smallest_cell": 16, "work_function_eV": 5.75, "highest_atoms_Å": "Ir 0.00 0.00 -2.18; Ir -1.36 2.36 -2.18; Ir -2.72 4.72 -2.18; Ir -4.09 7.09 -2.18; Ir 2.73 0.00 -2.18; Ir 1.37 2.36 -2.18; Ir 0.00 4.72 -2.18; Ir -1.36 7.09 -2.18; Ir 5.46 0.00 -2.18; Ir 4.10 2.36 -2.18; Ir 2.73 4.72 -2.18; Ir 1.37 7.09 -2.18; Ir 8.19 0.00 -2.18; Ir 6.83 2.36 -2.18; Ir 5.46 4.72 -2.18; Ir 4.10 7.09 -2.18; Ir 0.01 1.57 0.00; Ir -1.35 3.93 0.00; Ir -2.72 6.29 0.00; Ir -4.08 8.66 0.00; Ir 2.74 1.57 0.00; Ir 1.38 3.93 0.00; Ir 0.01 6.29 0.00; Ir -1.35 8.66 0.00; Ir 5.47 1.57 0.00; Ir 4.11 3.93 0.00; Ir 2.74 6.29 0.00; Ir 1.38 8.66 0.00; Ir 8.20 1.57 0.00; Ir 6.83 3.93 0.00; Ir 5.47 6.29 0.00; Ir 4.11 8.66 0.00"}, "layers": [{"copies": 1, "per_nm²": 1.0, "each_further_copy_eV": {"rev-vdW-DF2": -2.18, "r²SCAN+rVV10": -2.43, "optB88-vdW": -2.13, "RPBE": -1.8, "range": "0.63 eV, 30% of their mean size (0.30 eV without RPBE)", "signs": "agree"}, "in_rev-vdW-DF2": {"copies_by_their_bonds": {"C to 1 Ir": 1}, "bonds_to_the_slab_Å": {"C–Ir": "1.84"}, "mean_bader_charge_e": -0.11, "work_function_eV": 5.81, "largest_move_of_a_slab_atom_Å": 0.22, "the_last_copy's_wavenumbers_cm-1": "60 61 446 448 495 2010", "structure_Å": "C 2.74 6.28 2.07; O 2.74 6.27 3.22"}}, {"copies": 4, "per_nm²": 3.9, "each_further_copy_eV": {"rev-vdW-DF2": -2.17, "r²SCAN+rVV10": -2.4, "optB88-vdW": -2.13, "RPBE": -1.79, "range": "0.61 eV, 29% of their mean size (0.27 eV without RPBE)", "signs": "agree"}, "mean_of_all_copies_eV": {"rev-vdW-DF2": -2.17, "r²SCAN+rVV10": -2.4, "optB88-vdW": -2.13, "RPBE": -1.79}, "in_rev-vdW-DF2": {"copies_by_their_bonds": {"C to 1 Ir": 4}, "bonds_to_the_slab_Å": {"C–Ir": "1.84"}, "to_the_nearest_other_copy_Å": "5.45 to 5.46", "mean_bader_charge_e": -0.11, "work_function_eV": 5.99, "largest_move_of_a_slab_atom_Å": 0.23, "the_last_copy's_wavenumbers_cm-1": "60 62 451 451 498 2010", "structure_Å": "C 6.84 3.93 2.07; O 6.85 3.92 3.23; C 4.11 8.65 2.07; O 4.12 8.65 3.23; C 1.39 3.93 2.07; O 1.39 3.92 3.23; C -1.34 8.65 2.07; O -1.34 8.65 3.23"}}, {"copies": 6, "per_nm²": 5.8, "each_further_copy_eV": {"rev-vdW-DF2": -1.97, "r²SCAN+rVV10": -2.22, "optB88-vdW": -1.93, "RPBE": -1.49, "range": "0.73 eV, 38% of their mean size (0.29 eV without RPBE)", "signs": "agree"}, "mean_of_all_copies_eV": {"rev-vdW-DF2": -2.11, "r²SCAN+rVV10": -2.34, "optB88-vdW": -2.07, "RPBE": -1.69}, "in_rev-vdW-DF2": {"copies_by_their_bonds": {"C to 1 Ir": 6}, "bonds_to_the_slab_Å": {"C–Ir": "1.84 to 1.85"}, "to_the_nearest_other_copy_Å": "3.14", "mean_bader_charge_e": -0.11, "work_function_eV": 6.11, "largest_move_of_a_slab_atom_Å": 0.22, "the_last_copy's_wavenumbers_cm-1": "56 78 444 455 489 2000", "structure_Å": "C 4.02 8.84 2.06; O 3.97 8.94 3.21; C -1.56 3.93 2.05; O -1.68 3.94 3.20; C -1.46 8.49 2.04; O -1.51 8.39 3.19; C 1.59 3.92 2.05; O 1.71 3.91 3.20; C 5.58 6.11 2.05; O 5.64 6.00 3.20; C 5.58 1.74 2.04; O 5.66 1.84 3.19"}}, {"copies": 8, "per_nm²": 7.8, "each_further_copy_eV": {"rev-vdW-DF2": -1.84, "r²SCAN+rVV10": -2.08, "optB88-vdW": -1.8, "RPBE": -1.24, "range": "0.84 eV, 48% of their mean size (0.28 eV without RPBE)", "signs": "agree"}, "mean_of_all_copies_eV": {"rev-vdW-DF2": -2.04, "r²SCAN+rVV10": -2.28, "optB88-vdW": -2.0, "RPBE": -1.58}, "in_rev-vdW-DF2": {"copies_by_their_bonds": {"C to 1 Ir": 8}, "bonds_to_the_slab_Å": {"C–Ir": "1.84 to 1.85"}, "to_the_nearest_other_copy_Å": "3.01 to 4.17", "mean_bader_charge_e": -0.12, "work_function_eV": 6.23, "largest_move_of_a_slab_atom_Å": 0.22, "the_last_copy's_wavenumbers_cm-1": "96 123 461 475 479 1995", "structure_Å": "C -0.98 8.74 2.03; O -0.78 8.81 3.16; C -4.45 8.74 2.03; O -4.65 8.81 3.16; C 2.74 6.29 2.07; O 2.74 6.28 3.22; C -0.99 3.82 2.02; O -0.78 3.74 3.15; C 8.20 1.21 2.02; O 8.20 1.00 3.15; C 6.47 3.82 2.03; O 6.27 3.74 3.17; C 2.74 1.92 2.03; O 2.75 2.11 3.17; C -2.72 6.28 2.00; O -2.72 6.27 3.16"}}, {"copies": 10, "per_nm²": 9.7, "each_further_copy_eV": {"rev-vdW-DF2": -1.55, "r²SCAN+rVV10": -1.8, "optB88-vdW": -1.51, "RPBE": -0.83, "range": "0.97 eV, 68% of their mean size (0.29 eV without RPBE)", "signs": "agree"}, "mean_of_all_copies_eV": {"rev-vdW-DF2": -1.94, "r²SCAN+rVV10": -2.18, "optB88-vdW": -1.9, "RPBE": -1.43}, "in_rev-vdW-DF2": {"copies_by_their_bonds": {"C to 1 Ir": 10}, "bonds_to_the_slab_Å": {"C–Ir": "1.85"}, "to_the_nearest_other_copy_Å": "2.88 to 3.02", "mean_bader_charge_e": -0.12, "work_function_eV": 6.28, "largest_move_of_a_slab_atom_Å": 0.21, "the_last_copy's_wavenumbers_cm-1": "117 130 473 477 482 1994", "structure_Å": "C -1.10 4.41 1.98; O -0.95 4.71 3.09; C -1.09 8.18 1.98; O -0.93 7.88 3.09; C 3.79 8.91 2.01; O 3.61 9.05 3.14; C 3.78 3.67 2.01; O 3.60 3.51 3.14; C 5.66 1.31 2.00; O 5.79 1.16 3.14; C 5.37 6.29 2.00; O 5.27 6.28 3.16; C 0.20 1.81 2.02; O 0.32 1.96 3.16; C 2.27 6.28 2.01; O 1.99 6.28 3.13; C 6.98 3.89 2.03; O 7.06 3.87 3.18; C -3.93 8.69 2.03; O -3.85 8.71 3.18"}}, {"copies": 12, "per_nm²": 11.6, "each_further_copy_eV": {"rev-vdW-DF2": -1.17, "r²SCAN+rVV10": -1.4, "optB88-vdW": -1.07, "RPBE": -0.26, "range": "1.14 eV, 117% of their mean size (0.33 eV without RPBE)", "signs": "agree"}, "mean_of_all_copies_eV": {"rev-vdW-DF2": -1.81, "r²SCAN+rVV10": -2.05, "optB88-vdW": -1.76, "RPBE": -1.23}, "in_rev-vdW-DF2": {"copies_by_their_bonds": {"C to 1 Ir": 11, "C to 3 Ir": 1}, "bonds_to_the_slab_Å": {"C–Ir": "1.85 to 2.12"}, "to_the_nearest_other_copy_Å": "2.70 to 2.86", "mean_bader_charge_e": -0.13, "work_function_eV": 6.4, "largest_move_of_a_slab_atom_Å": 0.2, "the_last_copy_is_bonded": "C to 1 Ir", "the_last_copy's_wavenumbers_cm-1": "107 154 467 475 479 2008", "structure_Å": "C 0.97 -0.56 2.00; O 0.72 -0.42 3.12; C -0.93 3.70 1.97; O -0.66 3.57 3.09; C 8.53 1.38 1.99; O 8.71 1.27 3.13; C 2.72 4.73 1.38; O 2.70 4.74 2.58; C 0.12 6.23 2.00; O 0.17 6.20 3.15; C 4.04 -0.75 2.01; O 3.99 -0.72 3.16; C 5.49 1.58 2.01; O 5.52 1.55 3.16; C 6.83 3.91 2.01; O 6.87 3.90 3.16; C -2.79 6.32 2.01; O -2.84 6.35 3.16; C 7.24 -1.05 1.97; O 7.49 -1.21 3.09; C 5.14 6.34 2.02; O 4.95 6.37 3.16; C 2.53 1.83 2.02; O 2.42 1.98 3.16"}}, {"copies": 14, "per_nm²": 13.6, "each_further_copy_eV": {"rev-vdW-DF2": -0.68, "r²SCAN+rVV10": -0.95, "optB88-vdW": -0.59, "RPBE": 0.33, "range": "1.28 eV, 201% of their mean size (0.36 eV without RPBE)", "signs": "differ, but only by RPBE's"}, "mean_of_all_copies_eV": {"rev-vdW-DF2": -1.65, "r²SCAN+rVV10": -1.89, "optB88-vdW": -1.6, "RPBE": -1.01}, "in_rev-vdW-DF2": {"copies_by_their_bonds": {"C to 1 Ir": 13, "C to 3 Ir": 1}, "bonds_to_the_slab_Å": {"C–Ir": "1.85 to 2.11"}, "to_the_nearest_other_copy_Å": "2.66 to 2.79", "mean_bader_charge_e": -0.13, "work_function_eV": 6.37, "largest_move_of_a_slab_atom_Å": 0.17, "the_last_copy_is_bonded": "C to 1 Ir", "the_last_copy's_wavenumbers_cm-1": "172 235 467 481 512 2006", "structure_Å": "C 2.74 4.72 1.38; O 2.75 4.72 2.58; C -4.09 8.67 1.98; O -4.08 8.67 3.14; C -2.72 6.28 2.00; O -2.72 6.28 3.15; C 1.42 8.57 1.99; O 1.42 8.55 3.14; C 5.42 1.63 1.99; O 5.41 1.63 3.14; C 0.24 6.16 1.99; O 0.38 6.08 3.13; C 2.75 1.83 2.01; O 2.75 1.98 3.15; C -1.27 3.94 1.99; O -1.26 3.95 3.14; C 8.20 1.57 1.98; O 8.20 1.57 3.13; C -1.34 8.66 2.00; O -1.33 8.65 3.15; C 0.07 1.64 1.99; O 0.08 1.65 3.14; C 5.24 6.17 2.01; O 5.11 6.09 3.15; C 4.08 8.59 1.99; O 4.09 8.57 3.14; C 6.74 3.94 1.99; O 6.73 3.95 3.14"}}, {"copies": 16, "per_nm²": 15.5, "each_further_copy_eV": {"rev-vdW-DF2": -0.48, "r²SCAN+rVV10": -0.79, "optB88-vdW": -0.43, "RPBE": 0.56, "range": "1.35 eV, 239% of their mean size (0.36 eV without RPBE)", "signs": "differ, but only by RPBE's"}, "mean_of_all_copies_eV": {"rev-vdW-DF2": -1.5, "r²SCAN+rVV10": -1.76, "optB88-vdW": -1.45, "RPBE": -0.81}, "in_rev-vdW-DF2": {"copies_by_their_bonds": {"C to 1 Ir": 16}, "bonds_to_the_slab_Å": {"C–Ir": "1.85"}, "to_the_nearest_other_copy_Å": "2.73", "mean_bader_charge_e": -0.12, "work_function_eV": 6.28, "largest_move_of_a_slab_atom_Å": 0.13, "the_last_copy's_wavenumbers_cm-1": "230 230 466 509 511 2003", "structure_Å": "C 0.00 1.57 1.97; O -0.01 1.58 3.13; C 6.82 3.94 1.97; O 6.82 3.94 3.13; C 1.36 8.66 1.97; O 1.36 8.67 3.13; C 1.36 3.94 1.97; O 1.36 3.94 3.13; C -2.73 6.30 1.97; O -2.73 6.30 3.13; C -4.09 8.66 1.97; O -4.10 8.67 3.13; C 4.09 3.94 1.97; O 4.09 3.94 3.13; C 0.00 6.30 1.97; O -0.01 6.30 3.13; C 2.73 1.57 1.97; O 2.72 1.58 3.13; C 5.46 6.30 1.97; O 5.45 6.30 3.13; C -1.37 8.66 1.97; O -1.37 8.67 3.13; C 2.73 6.30 1.98; O 2.72 6.30 3.13; C 4.09 8.66 1.98; O 4.09 8.67 3.13; C 8.18 1.57 1.97; O 8.18 1.58 3.13; C 5.46 1.57 1.98; O 5.45 1.58 3.13; C -1.37 3.94 1.98; O -1.37 3.94 3.13"}}, {"copies": 19, "per_nm²": 18.4, "each_further_copy_eV": {"rev-vdW-DF2": 4.27, "r²SCAN+rVV10": 4.42, "optB88-vdW": 4.66, "RPBE": 5.67, "range": "1.40 eV, 29% of their mean size (0.39 eV without RPBE)", "signs": "agree"}, "mean_of_all_copies_eV": {"rev-vdW-DF2": -0.59, "r²SCAN+rVV10": -0.78, "optB88-vdW": -0.49, "RPBE": 0.21}, "in_rev-vdW-DF2": {"copies_by_their_bonds": {"C to 2 Ir": 12, "C to 1 Ir": 7}, "bonds_to_the_slab_Å": {"C–Ir": "1.88 to 2.12"}, "to_the_nearest_other_copy_Å": "2.42 to 2.47", "mean_bader_charge_e": -0.14, "work_function_eV": 6.74, "largest_move_of_a_slab_atom_Å": 0.27, "the_last_copy_is_bonded": "C to 2 Ir", "the_last_copy's_wavenumbers_cm-1": "344 367 413 527 619 1903", "structure_Å": "C 6.45 -0.61 2.00; O 6.27 -0.56 3.13; C -1.09 7.48 1.63; O -1.16 7.46 2.80; C 10.45 0.03 1.63; O 10.51 -0.02 2.80; C 7.99 3.56 1.64; O 7.98 3.50 2.81; C 1.38 3.93 2.07; O 1.38 3.93 3.21; C 3.58 2.85 1.73; O 3.62 2.83 2.90; C 3.86 0.39 1.64; O 3.91 0.42 2.81; C 5.44 6.72 1.98; O 5.40 6.90 3.11; C 1.21 6.38 1.74; O 1.21 6.42 2.91; C 8.22 1.14 2.00; O 8.28 0.97 3.13; C -0.66 2.57 1.74; O -0.70 2.54 2.91; C 5.82 1.81 2.00; O 5.95 1.94 3.13; C -3.07 6.05 2.00; O -3.20 5.93 3.13; C 5.68 4.29 1.63; O 5.70 4.36 2.80; C 1.54 1.46 1.75; O 1.54 1.43 2.91; C 3.21 7.84 1.64; O 3.16 7.87 2.81; C -3.70 8.47 1.97; O -3.52 8.42 3.10; C -0.84 5.02 1.74; O -0.86 5.04 2.90; C 3.43 5.31 1.74; O 3.46 5.32 2.91"}}], "denser_layers": "With 20 copies DFT's relaxations left no such layer: two copies came within bonding distance (2 starts). Beyond 16 in the cell further copies are unbound against CO(g) in every method, so those rows are forced packings. A real layer may saturate well before that.", "lower_structures": ["In rev-vdW-DF2, with 19 in the cell, a start in which one of the slab's atoms left its site ended 1.20 eV a cell lower, so that layer is at best metastable."], "whether_the_methods_agree_on_further_copies": {"margin_eV": 0.05, "on_each_member's_sign": {"agree": 7, "disagree": 2}, "on_each_pair's_order": {"agree": 35, "disagree": 0, "too_close_to_tell": 1}}, "run_times": ["a search for a fragment's layers with the learned potential PET-MAD (136 atoms): 3,047 s on 16 vCPUs (AMD EPYC).", "anneals by molecular dynamics, and relaxations with a learned potential, and not DFT, 10 runs (98 to 136 atoms): 57 to 110 s each on one shared H100.", "relaxations with a learned potential, and not DFT, 10 runs (98 to 136 atoms): 1 to 2 s each on one shared H100.", "rev-vdW-DF2 relaxation of a slab in our DFT code, 38 runs (96 to 136 atoms): 58 to 870 s each on 16 vCPUs (AMD EPYC).", "rev-vdW-DF2 single point on a slab in our DFT code, with a search for lower electronic states, 11 runs (96 to 134 atoms): 30 to 661 s each on 16 vCPUs (AMD EPYC).", "r²SCAN+rVV10 single point on a slab in our DFT code, with a search for lower electronic states, 10 runs (96 to 134 atoms): 206 to 358 s each on 16 vCPUs (AMD EPYC).", "optB88-vdW single point on a slab in our DFT code, with a search for lower electronic states, 10 runs (96 to 134 atoms): 52 to 108 s each on 16 vCPUs (AMD EPYC).", "RPBE single point on a slab in our DFT code, with a search for lower electronic states, 10 runs (96 to 134 atoms): 39 to 72 s each on 16 vCPUs (AMD EPYC).", "rev-vdW-DF2 force constants of an adsorbate by finite differences in our DFT code, 9 runs (98 to 134 atoms): 228 to 451 s each on 16 vCPUs (AMD EPYC)."]}